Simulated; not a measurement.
{"formula": "ZnSiN2", "space_group": "I-42d", "property": "lattice thermal conductivity", "of": {"temperature_K": 600}, "method": {"name": "the phonons' Boltzmann equation with three-phonon, four-phonon and isotope scattering, and wave-like tunnelling between branches, on forces from r²SCAN", "program": "The DFT code, phono3py 4.13 and FourPhonon 1.3, with our own scripts for the force constants", "known_error": "In our test of r²SCAN near 300 K on 44 crystals that are bonded in three dimensions, it lay typically 13% above single crystals' measured values and 50% above polycrystals', and one in ten was off by a factor of 2."}, "notes": ["The crystal is taken as perfectly ordered, and any mixing of its elements on one kind of site, as in a solid solution, would usually lower the conductivity, and greatly if their masses differ widely.", "The conductivity is a mean over directions, for the perfect lattice as it is at 0 K, whether or not that survives to this temperature.", "The force constants were fitted to the forces in 140 randomly displaced supercells, with Born charges found by perturbation theory with r²SCAN.", "The strongest bonds set the cubic forces' share, which says little of a loosely held atom.", "The carriers' medians are weighted by the heat that each mode carries, and that of the free path needn't be the product of the other two. These medians follow whichever modes still carry the heat, so more scattering can raise them.", "Branches are counted from the lowest at each wavevector.", "The phonons' mesh has 1,210 wavevectors, and a listed mode's share of the heat is that of all its equivalent wavevectors together. The modes nearest Γ also stand for the longer waves that the mesh misses, so their shares, and those of the lowest frequencies, depend on the mesh.", "Tunnelling between branches is in the conductivity, and is left out of the shares of the heat and of the medians.", "The grains' walls are taken to scatter every phonon. The values by axis within one grain have the bulk crystal's tunnelling.", "Wavevectors q are in the reciprocal axes of the conventional cell.", "The remaining notes are on the crystal's structure and ground state.", "The gap in r²SCAN is typically 20 to 30% too narrow, by our tests."], "values": {"conductivity_W_per_m_K": 22, "conductivity_by_axis_W_per_m_K": {"a": 21, "b": 21, "c": 23}, "isotopically_pure_conductivity_W_per_m_K": 22, "conductivity_in_100_nm_grains_W_per_m_K": 8.7, "conductivity_by_axis_within_one_100_nm_grain_W_per_m_K": {"a": 8.6, "b": 8.6, "c": 8.8}, "frequency_below_which_heat_is_carried_in_100_nm_grains_cm-1": {"50%": 110, "90%": 414}, "percent_of_heat_by_the_lowest_three_branches_in_100_nm_grains": 78, "lattice_thermal_diffusivity_mm2_per_s": 6.2, "isochoric_heat_capacity_MJ_per_m3_K": 3.51, "heat_carriers": {"median_free_path_nm": 200, "median_speed_km_per_s": 4.9, "median_lifetime_ps": 32, "percent_of_heat_capacity_that_carries_half_the_heat": 0.29}, "frequency_below_which_heat_is_carried_cm-1": {"50%": 75, "90%": 150}, "percent_of_heat_by_frequency_cm-1": {"0 to 50": 20, "50 to 100": 52, "100 to 150": 18, "150 to 200": 3, "200 to 250": 0, "250 to 300": 1, "300 to 350": 1, "350 to 400": 1, "over 400": 4}, "percent_of_heat_by_branch": {"1": 39, "2": 25, "3": 27, "4": 0, "5": 1, "6": 1, "7 to 24": 7}, "modes_that_carry_the_most_heat": [{"branch": 3, "at": "q = (1/11, 0, 0)", "equivalent_wavevectors": 4, "frequency_cm-1": 56, "speed_km_per_s": 8.0, "lifetime_ps": 99, "percent_of_heat": 8.5}, {"branch": 1, "at": "q = (1/11, 0, 1/5)", "equivalent_wavevectors": 8, "frequency_cm-1": 41, "speed_km_per_s": 3.9, "lifetime_ps": 130, "percent_of_heat": 5.0}, {"branch": 3, "at": "q = (1/11, 0, 1/5)", "equivalent_wavevectors": 8, "frequency_cm-1": 94, "speed_km_per_s": 8.1, "lifetime_ps": 30, "percent_of_heat": 5.0}, {"branch": 3, "at": "q = (0, 0, 1/5)", "equivalent_wavevectors": 2, "frequency_cm-1": 63, "speed_km_per_s": 7.5, "lifetime_ps": 86, "percent_of_heat": 4.0}, {"branch": 2, "at": "q = (1/11, 0, 0)", "equivalent_wavevectors": 4, "frequency_cm-1": 41, "speed_km_per_s": 5.8, "lifetime_ps": 89, "percent_of_heat": 4.0}, {"branch": 1, "at": "q = (1/11, 0, 0)", "equivalent_wavevectors": 4, "frequency_cm-1": 35, "speed_km_per_s": 5.2, "lifetime_ps": 100, "percent_of_heat": 3.7}, {"branch": 2, "at": "q = (1/11, 1/11, 1/5)", "equivalent_wavevectors": 8, "frequency_cm-1": 60, "speed_km_per_s": 4.9, "lifetime_ps": 62, "percent_of_heat": 3.3}, {"branch": 3, "at": "q = (1/11, 1/11, 0)", "equivalent_wavevectors": 4, "frequency_cm-1": 84, "speed_km_per_s": 8.4, "lifetime_ps": 36, "percent_of_heat": 3.0}], "heat_capacity_weighted_anharmonic_linewidth_percent_of_frequency": 1.5, "cubic_forces_at_classical_thermal_displacements_percent_of_harmonic": 18, "four_phonon_percent_of_heat_carrying_phonons_scattering": 8, "tunnelling_percent_of_conductivity": 1}, "structure": {"cell": {"a": 4.441, "c": 8.299}, "sites": [["Zn", "4a", 0, 0, 0], ["Si", "4b", 0, 0, 0.5], ["N", "8d", 0.3062, 0.25, 0.125]], "relaxed_in": "r²SCAN", "starting_structure": "a calculated one from the Alexandria database"}, "ground_state": {"method": "r²SCAN", "program": "dft", "energy_above_hull_meV_per_atom": 7, "magnetic_order": "none"}, "notes_on_the_results": {"notes": ["The conductivity would be 8% higher without four-phonon scattering, and unchanged in the relaxation-time approximation.", "Our own correction for the longest sound waves, which phono3py's mesh samples poorly, gives 19% of the conductivity.", "Tunnelling isn't calculated again for the mean values without four-phonon scattering, with one isotope of each element and in grains, but is held at 0.32 W/(m K).", "By the fitted force constants, the lowest optical mode at Γ is 185 cm⁻¹, moving the atoms mostly perpendicular to c, with 94% of its kinetic energy on Zn; and the lowest mode of the waves that double the cell, at q = (1/2, 0, 1/2), is 139 cm⁻¹, moving the atoms mostly along c, with 94% of its kinetic energy on Zn.", "A separate calculation of its harmonic spectrum, by frozen waves, found no imaginary mode at its own wavevectors.", "The remaining notes are on the crystal's structure and ground state.", "The crystal lies 7 meV per atom above another structure of this formula, one from the Materials Project in space group Pna2_1."]}, "run_times": {"this_property": ["Drawing of randomly displaced supercells: 1 s on 4 vCPUs (AMD EPYC).", "r²SCAN single point, 144 runs: from 6 s (24 atoms, 9 k-points) to 21 s (40 atoms, 16 k-points) on 4 vCPUs (AMD EPYC), summing to 27 min.", "r²SCAN DFPT permittivity and Born charges with their ground state (8 atoms, 5×5×5 k-mesh, further k-points of its own for the field's response): 15 s on 4 vCPUs (AMD EPYC).", "phono3py and FourPhonon, phonon Boltzmann transport with three-phonon scattering and randomly sampled four-phonon processes, after a fit of force constants to given forces (8 atoms, 1,210 three-phonon q-points): 2.5 min on 16 vCPUs (AMD EPYC).", "Together these used 2.5 vCPU-hours."]}}